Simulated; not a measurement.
{"formula": "Ag2In2GeSe6", "space_group": "Cc", "property": "relaxed structure and ground state", "method": {"name": "LDA", "program": "dft", "in_general": "The crystal is relaxed with density functional theory in a plane-wave PAW code, using LDA, the local density approximation, with spin. DFT starts from a learned potential's guess (PET-MAD or PET-OMat) where that lies near the starting structure, and from the starting structure too where the guess goes far. A few collinear magnetic orders are tried wherever a moment survives, and the relaxation keeps the starting symmetry unless such an order lowers it. All this is at 0 K, for perfectly ordered crystals, without zero-point energy, spin–orbit coupling, a Hubbard U or long-range dispersion forces.", "caveats": ["Its PAW files were made for PBE, and in tests two programs' LDA formation energies typically differed by 0.01 eV per atom, and by 0.02 in oxides."]}, "values": {"volume_Å3_per_atom": 24.48, "density_g_per_cm3": 6.12, "formation_energy_eV_per_atom": -0.304, "band_gap_eV": 0.2, "least_direct_gap_eV": 0.2, "magnetic_order": "none"}, "structure": {"cell": {"a": 12.467, "b": 7.395, "c": 12.452, "beta": 110.23}, "sites": [["Ag", "4a", 0, 0.0911, 0], ["Ag", "4a", 0.2163, 0.282, 0.6833], ["In", "4a", 0.0339, 0.3976, 0.3208], ["In", "4a", 0.3468, 0.0648, 0.0172], ["Ge", "4a", 0.2817, 0.2388, 0.2553], ["Se", "4a", 0.0247, 0.2563, 0.5086], ["Se", "4a", 0.1969, 0.0054, 0.8126], ["Se", "4a", 0.1953, 0.2684, 0.0583], ["Se", "4a", 0.2449, 0.4894, 0.3516], ["Se", "4a", 0.3991, 0.2402, 0.6281], ["Se", "4a", 0.4783, 0.2424, 0.2975]], "relaxed_in": "LDA", "starting_structure": "a measured one from the Crystallography Open Database", "before_relaxation": {"space_group": "Cc", "cell": {"a": 12.692, "b": 7.492, "c": 12.644, "beta": 109.5}, "sites": [["Ag", "4a", 0, 0.089, 0], ["Ag", "4a", 0.2027, 0.2947, 0.6597], ["In", "4a", 0.0205, 0.408, 0.3071], ["In", "4a", 0.3399, 0.0632, 0.0055], ["Ge", "4a", 0.2725, 0.2355, 0.2483], ["Se", "4a", 0.0091, 0.2639, 0.4894], ["Se", "4a", 0.1941, 0.0089, 0.8058], ["Se", "4a", 0.1966, 0.2661, 0.0553], ["Se", "4a", 0.2254, 0.4864, 0.3328], ["Se", "4a", 0.3925, 0.23, 0.62], ["Se", "4a", 0.4647, 0.2465, 0.294]]}}, "measured": ["Measured at an unlisted temperature: a = 12.692 Å, b = 7.492 Å, c = 12.644 Å and β = 109.50° (Krykhovets et al., Journal of Alloys and Compounds, 1999; COD 1509808). The relaxed volume is 5.0% smaller. In the measured cell, the relaxed fractional coordinates put every atom within 0.19 Å of its measured place."], "notes_on_the_results": {"notes": ["Relaxed Ag₂In₂GeSe₆: space group Cc, 22 atoms in the primitive cell, 24.48 Å³ per atom, 6.12 g/cm³", "Neighbours: Ag1 has 5 Se (4 at 2.59 to 2.73 and 1 at 3.13 Å) [distorted AgSe₅ trigonal bipyramid]. Ag2 has 4 Se (3 at 2.62 and 1 at 2.67 Å) [AgSe₄, with angles of 92 to 123°]. In1 and In2 have 4 Se at 2.60 to 2.63 Å [InSe₄, with angles of 88 to 122°]. Ge has 4 Se (2 at 2.32, 1 at 2.33 and 1 at 2.34 Å) [GeSe₄ tetrahedron, angles 105 to 120°]. Se1 has 2 Ag at 2.59 and 2.62 Å and 2 In at 2.60 and 2.62 Å. Se2, Se3 and Se6 have 1 Ge at 2.32 to 2.33 Å, 1 In at 2.60 to 2.63 Å and 1 Ag at 2.64 to 2.73 Å. Se4 has 1 Ge at 2.34 Å, 1 In at 2.61 Å and 2 Ag at 2.62 and 3.13 Å. Se5 has 2 In at 2.61 Å and 2 Ag at 2.62 and 2.66 Å. The shortest Ag–Ge distance is 3.54 Å, In–Ge 3.57 Å, In–In 3.89 Å, Ag–In 3.96 Å and Ag–Ag 3.98 Å.", "Formation energy: −0.304 eV per atom, from fcc Ag (space group Fm-3m), tetragonal In (space group I4/mmm), Ge (space group Fd-3m) and trigonal Se (space group P3_121).", "Magnetism: no moments survive from a start with parallel spins.", "Band gap (LDA): 0.20 eV, direct, at Γ."]}, "run_times": {"this_calculation": ["The learned potential PET-MAD, first guess at the structure, which DFT may not use (22 atoms): 12 s on 4 vCPUs (Intel Xeon).", "LDA single point, 4 runs (22 atoms): from 20 s (24 k-points, light settings) to 43 s (75 k-points) on 4 vCPUs (AMD EPYC), summing to 2.2 min.", "LDA single point (22 atoms, 120 k-points): 24 s on 16 vCPUs (AMD EPYC).", "LDA relaxation (22 atoms, 32 k-points, 8 steps): 41 s on 16 vCPUs (Intel Xeon).", "LDA single point with band energies (22 atoms, 63 k-points, bands at 90 k-points): 1.9 min on 16 vCPUs (Intel Xeon).", "LDA single point with band energies (22 atoms, 63 k-points, bands at 5 k-points): 42 s on 4 vCPUs (AMD EPYC).", "Together these used 60 vCPU-minutes."]}}